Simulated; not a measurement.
{"formula": "TmAlSi", "space_group": "Cmcm", "property": "electric field gradients and quadrupole couplings", "method": {"name": "r²SCAN", "program": "our DFT code", "known_error": "In our tests on 74 crystals, 83 quadrupole couplings of various elements lay typically 10% from the measured ones, and within 25% four times in five, though small ones can be far off."}, "notes": ["The gradients are for atoms at rest. Vzz is the tensor's principal value of largest size. A coupling is the size of eQVzz/h, for the isotope's tabulated quadrupole moment Q (Stone, IAEA, INDC(NDS)-0833, 2021).", "In our tests on five metals of lanthanides with 4f in the core, each relaxed in both codes, our DFT code's and VASP's gradients at atoms other than the lanthanide and Pt differed by up to a quarter, and small ones and their asymmetries by more.", "Any hyperfine field from the 4f moments of Tm is left out.", "The remaining notes are on the crystal's structure and ground state.", "Tm is calculated as trivalent, with its 4f electrons held in the core, so their moment and levels are left out. Its PAW file is pslibrary's, regenerated with an added f projector that was set by agreement with VASP."], "caution": "Some of these results are doubtful; see the notes after them.", "values": {"sites": {"Tm": {"Vzz_1e21_V_per_m2": null}, "Al": {"Vzz_1e21_V_per_m2": -1.68, "asymmetry": 0.37, "Vzz_axis": "at 81° to its shortest bond (to Si)", "isotope": "27Al", "quadrupole_coupling_size_MHz": 5.96, "highest_NQR_line_MHz": 1.74}, "Si": {"Vzz_1e21_V_per_m2": -1.95, "asymmetry": 0.96}}}, "structure": {"cell": {"a": 3.958, "b": 10.12, "c": 5.627}, "sites": [["Tm", "4c", 0, 0.3051, 0.25], ["Al", "4a", 0, 0, 0], ["Si", "4c", 0, 0.6007, 0.25]], "relaxed_in": "r²SCAN", "starting_structure": "a calculated one from the Materials Project"}, "ground_state": {"method": "r²SCAN", "program": "our DFT code", "energy_above_hull_meV_per_atom": 0, "magnetic_order_without_4f_moments": "none"}, "notes_on_the_results": {"notes": ["In 10²¹ V/m², Vzz comes out as +0.75 (asymmetry 0.96) at Tm. That isn't given as a value, since the 4f electrons are frozen as a round shell, which leaves out their own gradient.", "By Löwdin's projections, Al's p orbital along the axis of Vzz holds 0.88 electrons, and the two across it 0.65 each on average. These counts move charge from anions to cations, so they compare only between sites with like neighbours, and to about 0.03 electron. In our tests such counts followed large changes of a gradient, but not always those of about 10%.", "At Si, a coarser mesh of k-points may change the gradient by up to a quarter, or by 0.04 × 10²¹ V/m² where it is small.", "Where the asymmetry is near 1, Vzz's sign and axis say little.", "The remaining notes are on the crystal's structure and ground state.", "Learned potentials relaxed some other structures of this formula and put them higher, and DFT didn't calculate them, so one may still be lower."]}, "run_times": {"this_property": ["Our DFT code, r²SCAN single point with electric field gradients (6 atoms, 3,456 k-points): 6 s on 16 vCPUs (AMD EPYC).", "Our DFT code, r²SCAN single point with electric field gradients (6 atoms, 1,728 k-points): 16 s on 4 vCPUs (AMD EPYC).", "Our DFT code, r²SCAN single point (6 atoms, 750 k-points): 13 s on 4 vCPUs (AMD EPYC).", "Together these used 3.5 vCPU-minutes."]}}